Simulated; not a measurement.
{"series": "Ions by the loss of Cp from MCp(CO)2(NO), in the gas", "what_changes": "the central atom, M", "about": "These values are gathered from the members' own records, and the series may have further members that aren't given here. A pair of members is compared in the methods that have both. The methods disagree on it if two put it in opposite orders, each by more than any stated margin, and it's otherwise too close to tell if one is within that margin. Signs are counted likewise. A percentage is null where the mean size is within the margin. Agreement between methods doesn't show that they're right.", "quantities": [{"quantity": "the threshold at 0 K of dissociative attachment, with the electron on what is lost, in eV", "methods_and_checks": ["A threshold is the least energy that an electron has to bring for the parts at rest, with no barrier or resonance calculated, and a negative one means that the step gives out energy. Single points in PySCF, in a triple-zeta basis with diffuse functions (quadruple zeta for CCSD(T)), on ωB97X-D3(BJ) structures, with a shared spin–orbit shift and, unless the value is vertical, zero-point energy. A member may never have been made. Each ion has the lowest form that any start reached. Other isomers weren't searched for, and may lie lower. Thresholds of attachment aren't checked against measurements."], "members": [{"member": "e⁻ + CrCp(CO)2(NO) → Cr(CO)2(NO) + Cp⁻", "note": "The double hybrid lies 1.73 eV outside the other functionals' range for this value. Either side may be wrong, as where one determinant describes a species badly. In ωB97M-V, Cr(CO)2(NO) is a mixture of spins (⟨S²⟩ is 5.00, against 3.75 for a pure quartet), and no energy is corrected for that.", "ωB97M-V": 2.29, "PBE0-D3(BJ)": 2.52, "r²SCAN-D4": 3.12, "B2GP-PLYP-D3(BJ)": 4.85}, {"member": "e⁻ + MoCp(CO)2(NO) → Mo(CO)2(NO) + Cp⁻", "note": "The double hybrid lies 0.87 eV outside the other functionals' range for this value. Either side may be wrong, as where one determinant describes a species badly. In the reference determinant of B2GP-PLYP-D3(BJ), Mo(CO)2(NO) is a mixture of spins (⟨S²⟩ is 1.24, against 0.75 for a pure doublet), which makes B2GP-PLYP-D3(BJ) less sure.", "ωB97M-V": 3.34, "PBE0-D3(BJ)": 3.21, "r²SCAN-D4": 3.13, "B2GP-PLYP-D3(BJ)": 4.21}, {"member": "e⁻ + WCp(CO)2(NO) → W(CO)2(NO) + Cp⁻", "note": "In the reference determinant of B2GP-PLYP-D3(BJ), W(CO)2(NO) is a mixture of spins (⟨S²⟩ is 0.92, against 0.75 for a pure doublet), which makes B2GP-PLYP-D3(BJ) less sure.", "ωB97M-V": 4.06, "PBE0-D3(BJ)": 3.89, "r²SCAN-D4": 3.78, "B2GP-PLYP-D3(BJ)": 4.37}], "agreement": {"margin": 0.05, "all methods": {"on_each_member's_sign": {"agree": 3, "disagree": 0}, "on_each_pair's_order": {"agree": 1, "disagree": 2}}, "PBE0-D3(BJ) against ωB97M-V": {"on_each_member's_sign": {"agree": 3, "disagree": 0}, "on_each_pair's_order": {"agree": 3, "disagree": 0}, "mean_difference": -0.0233, "mean_absolute_difference_as_percent_of_the_mean_size": 5.5, "mean_absolute_difference_in_changes_between_members_as_percent_of_their_mean_size": 22.6}, "r²SCAN-D4 against ωB97M-V": {"on_each_member's_sign": {"agree": 3, "disagree": 0}, "on_each_pair's_order": {"agree": 2, "disagree": 0, "too_close_to_tell": 1}, "mean_difference": 0.113, "mean_absolute_difference_as_percent_of_the_mean_size": 13.6, "mean_absolute_difference_in_changes_between_members_as_percent_of_their_mean_size": 62.7}, "B2GP-PLYP-D3(BJ) against ωB97M-V": {"on_each_member's_sign": {"agree": 3, "disagree": 0}, "on_each_pair's_order": {"agree": 1, "disagree": 2}, "mean_difference": 1.25, "mean_absolute_difference_as_percent_of_the_mean_size": 38.6, "mean_absolute_difference_in_changes_between_members_as_percent_of_their_mean_size": 127.1}}}, {"quantity": "the threshold at 0 K of dissociative ionisation, in eV", "methods_and_checks": ["A threshold is the least energy that an electron has to bring for the parts at rest, with no barrier or resonance calculated, and a negative one means that the step gives out energy. Single points in PySCF, in a triple-zeta basis with diffuse functions (quadruple zeta for CCSD(T)), on ωB97X-D3(BJ) structures, with a shared spin–orbit shift and, unless the value is vertical, zero-point energy. A member may never have been made. Each ion has the lowest form that any start reached. Other isomers weren't searched for, and may lie lower. The check that follows covers only the members that are marked as within it. On 16 measured thresholds of dissociative ionisation (of halomethanes, three hydrides and three carbonyls), ωB97M-V is off by a mean of 0.25 eV (2.1%), which passes the limit of 3% that was set beforehand, as do its trends."], "members": [{"member": "e⁻ + CrCp(CO)2(NO) → Cr(CO)2(NO)⁺ + Cp + 2 e⁻", "note": "The methods disagree on the spin of Cr(CO)2(NO)⁺: the triplet is lower in r²SCAN-D4, by up to 0.15 eV. The relaxed Cr(CO)2(NO)⁺ is taken as the quintet in every method. ωB97M-V lies 0.46 eV outside the other functionals' range for this value, so the main value is unsure. In smaller compounds of transition metals where it did so, CCSD(T) usually lay towards the others. Its own record has more doubts.", "ωB97M-V": 10.89, "PBE0-D3(BJ)": 11.35, "r²SCAN-D4": 12.3, "B2GP-PLYP-D3(BJ)": 13.38}, {"member": "e⁻ + MoCp(CO)2(NO) → Mo(CO)2(NO)⁺ + Cp + 2 e⁻", "ωB97M-V": 11.67, "PBE0-D3(BJ)": 11.73, "r²SCAN-D4": 11.71, "B2GP-PLYP-D3(BJ)": 12.08}, {"member": "e⁻ + WCp(CO)2(NO) → W(CO)2(NO)⁺ + Cp + 2 e⁻", "ωB97M-V": 12.63, "PBE0-D3(BJ)": 12.6, "r²SCAN-D4": 12.55, "B2GP-PLYP-D3(BJ)": 12.86}], "agreement": {"margin": 0.05, "all methods": {"on_each_member's_sign": {"agree": 3, "disagree": 0}, "on_each_pair's_order": {"agree": 1, "disagree": 2}}, "PBE0-D3(BJ) against ωB97M-V": {"on_each_member's_sign": {"agree": 3, "disagree": 0}, "on_each_pair's_order": {"agree": 3, "disagree": 0}, "mean_difference": 0.163, "mean_absolute_difference_as_percent_of_the_mean_size": 1.6, "mean_absolute_difference_in_changes_between_members_as_percent_of_their_mean_size": 28.2}, "r²SCAN-D4 against ωB97M-V": {"on_each_member's_sign": {"agree": 3, "disagree": 0}, "on_each_pair's_order": {"agree": 2, "disagree": 1}, "mean_difference": 0.457, "mean_absolute_difference_as_percent_of_the_mean_size": 4.3, "mean_absolute_difference_in_changes_between_members_as_percent_of_their_mean_size": 85.6}, "B2GP-PLYP-D3(BJ) against ωB97M-V": {"on_each_member's_sign": {"agree": 3, "disagree": 0}, "on_each_pair's_order": {"agree": 1, "disagree": 2}, "mean_difference": 1.04, "mean_absolute_difference_as_percent_of_the_mean_size": 8.9, "mean_absolute_difference_in_changes_between_members_as_percent_of_their_mean_size": 129.9}}}, {"quantity": "the threshold at 0 K of dissociative attachment, with the electron on what remains, in eV", "methods_and_checks": ["A threshold is the least energy that an electron has to bring for the parts at rest, with no barrier or resonance calculated, and a negative one means that the step gives out energy. Single points in PySCF, in a triple-zeta basis with diffuse functions (quadruple zeta for CCSD(T)), on ωB97X-D3(BJ) structures, with a shared spin–orbit shift and, unless the value is vertical, zero-point energy. A member may never have been made. Each ion has the lowest form that any start reached. Other isomers weren't searched for, and may lie lower. Thresholds of attachment aren't checked against measurements."], "members": [{"member": "e⁻ + CrCp(CO)2(NO) → Cr(CO)2(NO)⁻ + Cp", "note": "The double hybrid lies 2.14 eV outside the other functionals' range for this value. Either side may be wrong, as where one determinant describes a species badly. In ωB97M-V, Cr(CO)2(NO)⁻ is a mixture of spins (⟨S²⟩ is 3.29, against 2.00 for a pure triplet), and no energy is corrected for that.", "ωB97M-V": 2.79, "PBE0-D3(BJ)": 2.74, "r²SCAN-D4": 3.08, "B2GP-PLYP-D3(BJ)": 5.22}, {"member": "e⁻ + MoCp(CO)2(NO) → Mo(CO)2(NO)⁻ + Cp", "ωB97M-V": 3.54, "PBE0-D3(BJ)": 3.28, "r²SCAN-D4": 3.09, "B2GP-PLYP-D3(BJ)": 3.52}, {"member": "e⁻ + WCp(CO)2(NO) → W(CO)2(NO)⁻ + Cp", "note": "The methods disagree on the spin of W(CO)2(NO)⁻: the triplet is lower in B2GP-PLYP-D3(BJ), by up to 0.10 eV. The relaxed W(CO)2(NO)⁻ is taken as the singlet in every method. In ωB97M-V, W(CO)2(NO)⁻ is a mixture of spins (⟨S²⟩ is 0.35, against 0.00 for a pure singlet), and no energy is corrected for that.", "ωB97M-V": 4.01, "PBE0-D3(BJ)": 3.73, "r²SCAN-D4": 3.52, "B2GP-PLYP-D3(BJ)": 4.59}], "agreement": {"margin": 0.05, "all methods": {"on_each_member's_sign": {"agree": 3, "disagree": 0}, "on_each_pair's_order": {"agree": 1, "disagree": 2}}, "PBE0-D3(BJ) against ωB97M-V": {"on_each_member's_sign": {"agree": 3, "disagree": 0}, "on_each_pair's_order": {"agree": 3, "disagree": 0}, "mean_difference": -0.197, "mean_absolute_difference_as_percent_of_the_mean_size": 5.7, "mean_absolute_difference_in_changes_between_members_as_percent_of_their_mean_size": 18.9}, "r²SCAN-D4 against ωB97M-V": {"on_each_member's_sign": {"agree": 3, "disagree": 0}, "on_each_pair's_order": {"agree": 2, "disagree": 0, "too_close_to_tell": 1}, "mean_difference": -0.217, "mean_absolute_difference_as_percent_of_the_mean_size": 11.9, "mean_absolute_difference_in_changes_between_members_as_percent_of_their_mean_size": 63.9}, "B2GP-PLYP-D3(BJ) against ωB97M-V": {"on_each_member's_sign": {"agree": 3, "disagree": 0}, "on_each_pair's_order": {"agree": 1, "disagree": 2}, "mean_difference": 0.997, "mean_absolute_difference_as_percent_of_the_mean_size": 29.3, "mean_absolute_difference_in_changes_between_members_as_percent_of_their_mean_size": 200.8}}}]}